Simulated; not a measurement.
{"formula": "La2MgIr2Al", "space_group": "Ibam", "property": "electric field gradients and quadrupole couplings", "method": {"name": "r²SCAN", "program": "dft", "known_error": "These runs use's own PAW data, which differ from the ground state's."}, "notes": ["The gradients are for atoms at rest. Vzz is the tensor's principal value of largest size. A coupling is the size of eQVzz/h, for the isotope's tabulated quadrupole moment Q (Stone, IAEA, INDC(NDS)-0833, 2021).", "Spin–orbit coupling is left out, which can move the gradients at and beside Ir. In our tests it moved some heavy elements' by next to nothing, and Bi's in Bi₂Se₃ by over half."], "caution": "Some of these results are doubtful; see the notes after them.", "values": {"sites": {"La": {"Vzz_1e21_V_per_m2": 1.8, "asymmetry": 0.1, "isotope": "139La", "quadrupole_coupling_size_MHz": 8.96, "highest_NQR_line_MHz": 1.92}, "Mg": {"Vzz_1e21_V_per_m2": 0.24, "asymmetry": 0.29, "isotope": "25Mg", "quadrupole_coupling_size_MHz": 1.16, "highest_NQR_line_MHz": 0.344}, "Ir": {"Vzz_1e21_V_per_m2": -18.2, "asymmetry": 0.38, "Vzz_axis": "at 43° to its shortest bond (to Al)", "isotope": "191Ir", "quadrupole_coupling_size_MHz": 360, "highest_NQR_line_MHz": 184}, "Al": {"Vzz_1e21_V_per_m2": -1.05, "asymmetry": 0.34, "isotope": "27Al", "quadrupole_coupling_size_MHz": 3.73, "highest_NQR_line_MHz": 1.1}}}, "structure": {"cell": {"a": 5.847, "b": 15.353, "c": 5.891}, "sites": [["La", "8j", 0.2443, 0.1685, 0], ["Mg", "4a", 0, 0, 0.25], ["Ir", "8j", 0.2286, 0.3892, 0], ["Al", "4b", 0.5, 0, 0.25]], "relaxed_in": "r²SCAN", "starting_structure": "a calculated one from the Alexandria database"}, "ground_state": {"method": "r²SCAN", "program": "dft", "energy_above_hull_meV_per_atom": 36, "magnetic_order": "none"}, "notes_on_the_results": {"notes": ["By Löwdin's projections in the DFT code, Ir's d orbitals hold 8.26 electrons, and dxy + dx²−y² − (dxz + dyz)/2 − dz² is +0.03, with z along the axis of Vzz. These counts move charge from anions to cations, so they compare only between sites with like neighbours, and to about 0.03 electron. A positive imbalance makes Vzz more positive, but uneven p orbitals, which aren't counted, often outweigh it.", "The gradient at Ir is less sure than the known error says.", "At La, Mg and Al, a coarser mesh of k-points may change the gradient by up to a quarter, or by 0.04 × 10²¹ V/m² where it is small."]}, "run_times": {"this_property": ["r²SCAN single point with electric field gradients (12 atoms, 864 k-points): 86 s on 4 vCPUs (Intel Xeon).", "r²SCAN single point with electric field gradients on a coarser k-mesh as a check (12 atoms, 432 k-points): 2.1 min on 4 vCPUs (Intel Xeon).", "r²SCAN single point (12 atoms, 432 k-points): 28 s on 16 vCPUs (Intel Xeon).", "Together these used 21 vCPU-minutes."]}}